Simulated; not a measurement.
{"formula": "Ag5Au4Sb", "space_group": "P-1", "property": "Bader charges", "method": {"name": "r²SCAN, with Bader's analysis of the density", "program": "our DFT code", "known_error": "In our tests on over 100 crystals, our DFT code's and VASP's mean charges of an element differed by 0.01 e in the median, and by about 0.3 e at most, in perchlorates, where our DFT code's match a calculation with all the electrons."}, "notes": ["Sites are numbered by element in the order of the structure's list, and are given only where an element's atoms differ by 0.05 e or more.", "A Bader charge is not an oxidation state: in a salt it's usually smaller, and in an alloy it also counts how the atoms share the space.", "Our own script averages the atoms' charges, and gives any maximum of the density on a bond between two like atoms of a non-metal or metalloid to those atoms.", "Electrons between the atoms, as in an electride, count as an atom's unless the density has a maximum there.", "The values leave out spin–orbit coupling."], "structure": {"cell": {"a": 5.065, "b": 5.921, "c": 6.591, "alpha": 76.58, "beta": 75.23, "gamma": 74.45}, "sites": [["Ag", "1a", 0, 0, 0], ["Ag", "2i", 0.2043, 0.2966, 0.5934], ["Ag", "2i", 0.4056, 0.0956, 0.2029], ["Au", "2i", 0.2003, 0.8047, 0.5963], ["Au", "2i", 0.3946, 0.6078, 0.2046], ["Sb", "1c", 0, 0.5, 0]], "relaxed_in": "r²SCAN", "starting_structure": "a calculated one from the Alexandria database"}, "values": {"mean_charges_e": {"Ag": 0.16, "Au": -0.3, "Sb": 0.4}, "charges_of_unlike_sites_e": {"Ag1": 0.11, "Ag2": 0.19, "Ag3": 0.16}, "mean_basin_volumes_Å3": {"Ag": 16.4, "Au": 19.8, "Sb": 20.0}}, "ground_state": {"method": "r²SCAN", "program": "our DFT code", "energy_above_hull_meV_per_atom": 49, "magnetic_order": "none"}, "run_times": {"this_property": ["Our DFT code, r²SCAN single point with Bader charges (10 atoms, 560 k-points): 17 s on 16 vCPUs (AMD EPYC)."]}}